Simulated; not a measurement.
{"formula": "Ba(PF6)F", "space_group": "P-1", "property": "surface energy and band edges", "of": {"face": "(0 1 0)", "termination": "F, with F at 0.17 Å and Ba at 0.55 Å beneath it as cut"}, "method": {"name": "r²SCAN on a slab, with HSE06 for the band edges that are marked so", "program": "dft", "known_error": "In our tests on ten faces, ionisation energies were on average 0.4 eV off in HSE06 and 0.8 in r²SCAN, and up to 1.1 and 1.7 too low (MgO), and seven faces' affinities 0.3 and 0.4 eV off on average, and up to 0.9 and 1.2; the surface energy is untested."}, "notes": ["The band edges are the crystal's own, and leave out the face's states in the gap.", "The cut breaks 17.4 Ba–F (2.55 to 3.12 Å) bonds per nm², for the two new faces together.", "The slab is bare and stoichiometric. A learned potential (PET-OMat) chose its cut and starting positions, from which r²SCAN relaxed it, with its middle held. A reconstruction may have been missed.", "The remaining notes are on the crystal's structure and ground state.", "The gap of a halide in r²SCAN is typically 25 to 35% too narrow, by our tests."], "caution": "Some of these results are doubtful; see the notes after them.", "structure": {"cell": {"a": 4.705, "b": 7.306, "c": 7.516, "alpha": 106.23, "beta": 102.12, "gamma": 90.3}, "sites": [["Ba", "2i", 0.1691, 0.3317, 0.2772], ["P", "2i", 0.3576, 0.1907, 0.7951], ["F", "2i", 0.1096, 0.0691, 0.8459], ["F", "2i", 0.1492, 0.1808, 0.5941], ["F", "2i", 0.2149, 0.386, 0.8942], ["F", "2i", 0.2837, 0.5905, 0.5946], ["F", "2i", 0.3951, 0.6865, 0.2478], ["F", "2i", 0.4367, 0.7954, 0.9973], ["F", "2i", 0.5048, 0.0045, 0.2964]], "relaxed_in": "r²SCAN", "starting_structure": "a guess, made by putting other elements into another crystal's structure, and relaxing or resizing it with learned potentials", "slab": {"atoms": 54, "thickness_A": 21.0, "surface_cell": {"a": 4.71, "b": 7.52, "gamma": 77.9}}}, "values": {"surface_energy_J_per_m2": 0.37, "ionisation_energy_eV": 8.24, "electron_affinity_eV": 0.85, "ionisation_energy_hse06_eV": 9.28, "electron_affinity_hse06_eV": 0.59, "gap_at_face_eV": 7.1, "filled_surface_states_above_valence_top_eV": 0.29, "tensile_surface_stress_averaged_over_directions_N_per_m": 0.8, "outer_atoms_move_out_from_slab_middle_A": {"F": 0.14}}, "ground_state": {"method": "r²SCAN", "program": "dft", "energy_above_hull_meV_per_atom": 0, "magnetic_order": "none"}, "notes_on_the_results": {"notes": ["The gap is wider than any in our tests, so the band edges may be off by more than in those.", "Another cut of this face gives 0.18 J/m²."]}, "run_times": {"this_property": ["The learned potential PET-OMat, first guess at the structure, which DFT may not use (18 atoms): 13 s on 4 vCPUs (AMD EPYC).", "The learned potential PET-OMat, screening and relaxations of candidate slabs, 3 runs (at most 128 atoms): from 2.6 min (1 face) to 12 min (15 faces) on 16 vCPUs (AMD EPYC), summing to 18 min.", "r²SCAN relaxation in a fixed cell, 8 runs (cell with vacuum): from 23 s (36 atoms, 12 k-points, 11 steps) to 56 s (54 atoms, 8 k-points, 15 steps) on 16 vCPUs (AMD EPYC), summing to 4.4 min.", "r²SCAN single point, 10 runs: from 7 s (18 atoms, 75 k-points) to 30 s (72 atoms, 15 k-points, cell with vacuum) on 16 vCPUs (AMD EPYC), summing to 2.9 min.", "r²SCAN single point, 5 runs: from 12 s (18 atoms, 60 k-points) to 25 s (36 atoms, 6 k-points, cell with vacuum) on 4 vCPUs (AMD EPYC), summing to 94 s.", "r²SCAN single point with band energies, 4 runs (15 k-points, bands at 29 k-points, cell with vacuum): from 35 s (54 atoms) to 64 s (72 atoms) on 16 vCPUs (AMD EPYC), summing to 3.2 min.", "r²SCAN single point with band energies, 2 runs (18 atoms, bands at 1 k-point): 9 s (40 k-points) and 10 s (24 k-points) on 4 vCPUs (AMD EPYC).", "HSE06 single point, 5 runs: from 11 s (18 atoms, 24 k-points) to 59 s (54 atoms, 6 k-points, cell with vacuum) on 16 vCPUs (AMD EPYC), summing to 3.0 min.", "Together these used 8.4 vCPU-hours.", "These runs were for 4 cuts of its faces together."]}}